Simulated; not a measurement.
{"formula": "IrZn3", "space_group": "Pmmn", "property": "Bader charges", "method": {"name": "r²SCAN, with Bader's analysis of the density", "program": "our DFT code", "known_error": "In our tests on over 100 crystals, our DFT code's and VASP's mean charges of an element differed by 0.01 e in the median, and by about 0.3 e at most, in perchlorates, where our DFT code's match a calculation with all the electrons."}, "notes": ["A Bader charge is not an oxidation state: in a salt it's usually smaller, and in an alloy it also counts how the atoms share the space.", "Our own script averages the atoms' charges, and gives any maximum of the density on a bond between two like atoms of a non-metal or metalloid to those atoms.", "Electrons between the atoms, as in an electride, count as an atom's unless the density has a maximum there.", "The values leave out spin–orbit coupling."], "values": {"mean_charges_e": {"Ir": -1.12, "Zn": 0.37}, "mean_basin_volumes_Å3": {"Ir": 20.1, "Zn": 11.5}}, "structure": {"origin_choice": 2, "cell": {"a": 4.285, "b": 5.287, "c": 4.827}, "sites": [["Ir", "2a", 0.25, 0.25, 0.1723], ["Zn", "2b", 0.25, 0.75, 0.138], ["Zn", "4e", 0.25, 0.0061, 0.6605]], "relaxed_in": "r²SCAN", "starting_structure": "a calculated one from the Open Quantum Materials Database"}, "ground_state": {"method": "r²SCAN", "program": "our DFT code", "energy_above_hull_meV_per_atom": 9, "magnetic_order": "none"}, "run_times": {"this_property": ["Our DFT code, r²SCAN single point with Bader charges (8 atoms, 784 k-points): 35 s on 4 vCPUs (AMD EPYC)."]}}